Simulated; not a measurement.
{"formula": "C10H9FN2O4", "space_group": "P-1", "property": "refractive index and optical absorption", "method": {"name": "r²SCAN+rVV10 by independent particles, moved to HSE06's gap, without excitons, local fields, phonons or spin–orbit coupling", "program": "dft", "known_error": "In our tests on three crystals of molecules or rare-gas atoms the refractive index was 6 to 9% too high, partly because their relaxed cells are denser than the measured ones."}, "notes": ["Local fields, which are strong in a molecule or a molecular ion, would lower the index most along its bonds, and can halve the birefringence, though they hardly changed a carbonate's.", "The onsets rest on HSE06's gap, which is too narrow in such crystals, and leave out excitons, which lower a real edge and so take back much of that error, or reverse it. In our two tests, that gap lay 0.3 and 0.4 eV above the measured edge of absorption.", "Coordinates of k are in the reciprocal axes of the conventional cell.", "The remaining notes are on the crystal's structure and ground state.", "In a crystal of molecules, the gap in r²SCAN+rVV10 was typically 35 to 45% narrower than by G₀W₀ in our tests."], "structure": {"cell": {"a": 6.577, "b": 7.153, "c": 10.717, "alpha": 72.59, "beta": 75.41, "gamma": 74.69}, "sites": [["C", "2i", 0.0033, 0.2428, 0.4372], ["C", "2i", 0.0028, 0.2735, 0.6554], ["C", "2i", 0.033, 0.7662, 0.7834], ["C", "2i", 0.093, 0.2196, 0.0797], ["C", "2i", 0.1144, 0.2329, 0.5361], ["C", "2i", 0.2213, 0.6799, 0.316], ["C", "2i", 0.2229, 0.7167, 0.5325], ["C", "2i", 0.3272, 0.1647, 0.273], ["C", "2i", 0.3306, 0.6812, 0.4112], ["C", "2i", 0.4179, 0.1011, 0.1444], ["H", "2i", 0.0106, 0.8046, 0.9765], ["H", "2i", 0.1317, 0.8794, 0.7429], ["H", "2i", 0.1405, 0.6195, 0.7917], ["H", "2i", 0.1522, 0.3567, 0.0252], ["H", "2i", 0.287, 0.1932, 0.521], ["H", "2i", 0.3166, 0.716, 0.6021], ["H", "2i", 0.4559, 0.0318, 0.8354], ["H", "2i", 0.4932, 0.2219, 0.0739], ["H", "2i", 0.5041, 0.6507, 0.3879], ["O", "2i", 0.2498, 0.5953, 0.1208], ["O", "2i", 0.2696, 0.0545, 0.0898], ["O", "2i", 0.4537, 0.1735, 0.3365], ["O", "2i", 0.462, 0.3767, 0.8294], ["N", "2i", 0.1065, 0.2101, 0.312], ["N", "2i", 0.3434, 0.6306, 0.1943], ["F", "2i", 0.119, 0.2614, 0.7445]], "relaxed_in": "r²SCAN+rVV10", "starting_structure": "a measured one from the Crystallography Open Database"}, "values": {"refractive_index_at_long_wavelengths": 1.83, "electronic_permittivity": 3.33, "refractive_index_at_589_nm": 1.91, "refractive_index_at_589_nm_by_polarisation": {"at 26° from b": 1.54, "at 21° from a": 1.92, "at 37° from c": 2.2}, "birefringence_at_long_wavelengths": 0.521, "birefringence_at_589_nm": 0.665, "abbe_number": 11, "onset_of_direct_absorption_at_1_per_μm_eV": 3.41, "onset_above_band_gap_eV": 0.07, "onset_of_direct_absorption_at_10_per_μm_eV": 3.48, "direct_absorption_at_589_nm_per_μm": 0, "efficiency_of_an_ideal_solar_cell_0.5_μm_thick_by_direct_absorption_percent": 1.7}, "ground_state": {"method": "r²SCAN+rVV10", "program": "dft", "energy_above_hull_meV_per_atom": 400, "magnetic_order": "none"}, "notes_on_the_results": {"notes": ["Every transition is moved up by 1.00 eV, which makes the least direct gap 3.34 eV, as in HSE06. That is also its band gap.", "The transition across r²SCAN+rVV10's least direct gap, at the zone-boundary point k = (0.5, 0, 0.5), is forbidden or nearly so: its Kane energy 2|p|²/m is under 0.01 eV. The first transition at that point whose mean Kane energy is 1 eV or more lies 0.44 eV higher.", "Some polarisation reaches 1 per μm at 3.40 eV, and at 3.51 eV all of them do, a spread of 0.11 eV. The first polarisation lies at 36° from c and the last at 50° from a, 86° apart.", "Up to 10 eV, the mean ε₂, smoothed by 0.1 eV, has 8 peaks, of which the lowest in energy and the most prominent are 4.6 at 3.8 eV, 3.4 at 5.6 eV, 3.2 at 6.0 eV and 2.1 at 7.7 eV.", "The remaining notes are on the crystal's structure and ground state.", "Its volume ends 5% smaller than in the measured structure from which it began. The calculation leaves out thermal and zero-point expansion."]}, "run_times": {"this_property": ["HSE06 single point with band energies (52 atoms, 24 k-points, bands at 4 k-points): 28 s on 32 vCPUs (AMD EPYC).", "r²SCAN+rVV10 single point with independent-particle optics (52 atoms, 48 k-points, 12-point k-mesh for the optics, 207 bands, k·p interpolation between the k-points): 80 s on 16 vCPUs (Intel Xeon).", "r²SCAN+rVV10 single point with independent-particle optics (52 atoms, 48 k-points, 1 k-point for the optics, 66 empty bands): 25 s on 16 vCPUs (AMD EPYC).", "Together these used 43 vCPU-minutes."]}}